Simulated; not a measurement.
{"formula": "TiGeSi", "space_group": "C2/c", "property": "barrier to an atom's migration", "of": {"atom": "Ge", "mechanism": "interstitial", "path": "the easiest"}, "method": {"name": "a search for hops in the learned potential PET-MAD, which gave no path to be calculated in r²SCAN", "program": "UPET 0.3.1 and ASE 3.30", "known_error": "For self-interstitials in our tests, plain r²SCAN was within 0.06 eV of the measured barrier in four pure metals, and 0.8 eV above it in platinum."}, "notes": ["The search ran in the learned potential PET-MAD, in a supercell of 48 atoms that repeats every 9.8 Å, with the crystal's lattice held. The interstitial and its saddles were then relaxed again in a cell of 288 atoms (17.0 Å), whose energies are given.", "Within one search, any second potential only recalculates the energies, with no atom moved, and its figures aren't given here."], "structure": {"cell": {"a": 4.901, "b": 8.438, "c": 4.963, "beta": 119.43}, "sites": [["Ti", "4e", 0, 0.1237, 0.25], ["Ge", "4e", 0, 0.7927, 0.25], ["Si", "4e", 0, 0.4634, 0.25]], "relaxed_in": "r²SCAN", "starting_structure": "an ordered model of a disordered alloy, made by putting other elements into a structure from the Materials Project or the Crystallography Open Database and relaxing it with the learned potential PET-OMat"}, "values": {"barrier_eV": null}, "ground_state": {"method": "r²SCAN", "program": "dft", "energy_above_hull_meV_per_atom": 96, "magnetic_order": "none"}, "notes_on_the_results": {"notes": ["No barrier is given, since in the learned potential PET-MAD the extra Ge takes a site of Si and pushes that atom out, which would then move on in its place.", "The interstitial can rest in several forms. The lowest turned up only along one of the paths, and is at (0.51, 0.07, 0.70), with 2 Si at 2.31 to 2.47 Å and 4 Ti at 2.49 to 2.83 Å (2 atoms of Si have moved up to 1.9 Å). Form A, which is 0.17 eV higher, is at (0.50, 0.08, 0.68), with 2 Si at 2.28 to 2.48 Å and 4 Ti at 2.47 to 2.86 Å (1 atom of Si has moved 1.8 Å). Form B, which is 0.60 eV higher, is a pair of Ge atoms 2.41 Å apart that share one Ge site. Form C, which is 0.21 eV higher, is at (0.59, 0.13, 0.58), with 2 Si at 2.27 to 2.38 Å and 2 Ge at 2.38 Å.", "Energies are counted from the interstitial's lowest form. The interstitial's lowest hops are one from form A to form A, of 2.22 Å in the bc plane, with its saddle at 0.43 eV; one from form A to form C, of 2.05 Å, at 0.61 eV; one from form C to form B, in which 2 atoms move together, by 2.63 and 1.11 Å, at 0.62 eV; one from form A to form C, of 0.97 Å along ⟨2 1 −2⟩, at 0.67 eV; one from form A to form C, in which 2 atoms move together, by 3.12 and 1.86 Å, at 0.81 eV. Of 37 candidate hops, 23 were followed to a saddle, and 15 of those proved to be several hops in a row.", "As the potential relaxes them, without DFT, the hops that it followed to a saddle cross the crystal along c at 0.43 eV, which fails a check and may be far off. That figure doesn't count as a value. As the potential relaxes it, a form of the interstitial has equivalent places 0.7 Å apart, which the search counts as one. No saddle was sought for the step between them, so if the path needs that step, the barrier may be higher. Every barrier, place, length and energy here, but the perfect crystal's, comes from structures that the learned potential relaxed and DFT didn't.", "The remaining notes are on the crystal's structure and ground state.", "Another structure of this formula, one from Alexandria in space group Cmcm, lies 40 meV per atom below the crystal."]}, "run_times": {"this_property": ["The learned potential PET-MAD, relaxations and nudged elastic bands for an interstitial's hops (49 atoms, at least 23 paths, minima and saddles relaxed again with 289 atoms): 39 min on 16 vCPUs (Intel Xeon)."]}}